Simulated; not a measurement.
{"formula": "Mn2Pt3Cu3", "space_group": "Pmmm", "property": "plasma frequency and Fermi velocity", "method": {"name": "r²SCAN", "program": "The DFT code and BoltzTraP2 26.3.1", "known_error": "In our tests on 28 metals, its plasma frequencies missed the measured ones by 13% in the median and were mostly too high, most of all in the magnets Fe and FeSn, at 1.7 and 2.6 times the measured."}, "notes": ["BoltzTraP2 interpolated the bands from 2876 irreducible k-points. The sums over the Fermi surface are at 300 K, without spin–orbit coupling. The plasma frequency is Drude's, unscreened. All electrons are taken to have one mean free path λ, which isn't calculated. Correlations that make electrons heavier are left out.", "These are the figures of the magnetic order that is given, and can change much with that order.", "The remaining notes are on the crystal's structure and ground state.", "r²SCAN can give a metal moments that are too large, or that the real one lacks, and can choose the wrong order."], "caution": "The crystal's structure or ground state is in some doubt; see the notes after the results.", "structure": {"cell": {"a": 3.888, "b": 3.88, "c": 7.282}, "sites": [["Mn", "2q", 0, 0, 0.2518], ["Pt", "1b", 0.5, 0, 0], ["Pt", "1d", 0.5, 0, 0.5], ["Pt", "1e", 0, 0.5, 0], ["Cu", "1g", 0, 0.5, 0.5], ["Cu", "2t", 0.5, 0.5, 0.2546]], "relaxed_in": "r²SCAN", "starting_structure": "a calculated one from the Alexandria database"}, "values": {"plasma_frequency_eV": 4.31, "rms_fermi_velocity_1e5_m_per_s": 6.4, "resistivity_times_mean_free_path_1e-16_ohm_m2": 17.7, "lowest_plasma_frequency_eV": 3.22, "highest_plasma_frequency_eV": 4.98, "resistivity_times_mean_free_path_along_best_axis_1e-16_ohm_m2": 13.8, "resistivity_times_mean_free_path_along_worst_axis_1e-16_ohm_m2": 28.7}, "ground_state": {"method": "r²SCAN", "program": "dft", "energy_above_hull_meV_per_atom": 53, "magnetic_order": "antiferromagnetic", "kind_of_order_is_decided_in_this_method": false}, "notes_on_the_results": {"notes": ["The plasma frequency is 4.98 eV along b, 4.52 along a and 3.22 along c, with a root mean square of 4.31. On their own k-mesh, these sums have 0.24 states per eV and atom at the Fermi level.", "The resistivity times λ is 13.8 × 10⁻¹⁶ Ω m² along b, 16.1 along a and 28.7 along c, with a harmonic mean of 17.7.", "The remaining notes are on the crystal's structure and ground state.", "The magnetic order is undecided, since the lowest states are too close to rank with confidence."]}, "run_times": {"this_property": ["r²SCAN single point with band energies, 26 runs (16 atoms, 400 k-points, spin-polarised): from 39 s (bands at 70 k-points) to 84 s (bands at 288 k-points) on 16 vCPUs, summing to 28 min.", "BoltzTraP2, band interpolation and Boltzmann transport, 5 runs (16 atoms): from 7 s (12 bands, 70 irreducible k-points) to 53 s (14 bands, 2,876 irreducible k-points) on 4 vCPUs (Intel Xeon), summing to 95 s.", "Together these used 7.5 vCPU-hours."]}}